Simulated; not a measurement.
{"formula": "GaCl3", "space_group": "C2/m", "property": "relaxed structure and ground state", "method": {"name": "r²SCAN0", "program": "dft", "in_general": "The crystal is relaxed with density functional theory in a plane-wave PAW code, using r²SCAN0, a hybrid of r²SCAN with a quarter of exact exchange, with spin. DFT starts from a learned potential's guess (PET-MAD or PET-OMat) where that lies near the starting structure, and from the starting structure too where the guess goes far. A few collinear magnetic orders are tried wherever a moment survives, and the relaxation keeps the starting symmetry unless such an order lowers it. All this is at 0 K, for perfectly ordered crystals, without zero-point energy, spin–orbit coupling, a Hubbard U or long-range dispersion forces. Here r²SCAN relaxes each crystal first and searches its magnetic orders. r²SCAN0 then relaxes it again on a coarser k-mesh, and its energy is corrected to the usual mesh by the change that r²SCAN shows between the two. In HSE06, where we tested it, that leaves an error of about 2 meV per atom in an insulator, and up to 20 in a metal. Where both functionals give a crystal no moments and a gap of over 0.15 eV, and r²SCAN shows that the coarser mesh displaces its structure, that is corrected in the same way."}, "values": {"volume_Å3_per_atom": 31.06, "density_g_per_cm3": 2.35, "formation_energy_eV_per_atom": -1.358, "band_gap_eV": 6.92, "least_direct_gap_eV": 6.93, "magnetic_order": "none"}, "structure": {"cell": {"a": 12.357, "b": 6.946, "c": 7.207, "beta": 126.56}, "sites": [["Ga", "4i", 0.1567, 0, 0.225], ["Cl", "4g", 0, 0.2336, 0], ["Cl", "4i", 0.1963, 0, 0.554], ["Cl", "4i", 0.3116, 0, 0.1851]], "relaxed_in": "r²SCAN0", "starting_structure": "a measured one from the Crystallography Open Database", "before_relaxation": {"space_group": "C2/m", "cell": {"a": 11.948, "b": 6.855, "c": 7.05, "beta": 125.69}, "sites": [["Ga", "4i", 0.1587, 0, 0.23], ["Cl", "4g", 0, 0.2369, 0], ["Cl", "4i", 0.1924, 0, 0.5591], ["Cl", "4i", 0.3213, 0, 0.1953]]}}, "measured": ["Measured at an unlisted temperature: a = 11.948 Å, b = 6.855 Å, c = 7.050 Å and β = 125.69° (Zeitschrift für Kristallographie 219, 88, 2004; COD 8103997). The relaxed volume is 6.0% larger. In the measured cell, the relaxed fractional coordinates put every atom within 0.10 Å of its measured place."], "notes_on_the_results": {"notes": ["Relaxed GaCl₃: space group C2/m, 8 atoms in the primitive cell, 31.06 Å³ per atom, 2.35 g/cm³", "Neighbours: Ga has 4 Cl (1 at 2.10, 1 at 2.12 and 2 at 2.30 Å) [GaCl₄ tetrahedron, angles 90 to 122°]. Cl1 has 2 Ga at 2.30 Å (90° apart). Cl2 has 1 Ga at 2.12 Å. Cl3 has 1 Ga at 2.10 Å. The shortest Ga–Ga distance is 3.25 Å.", "The strongest bonds, judged by their lengths, form separate Ga₂Cl₆ groups, and the shortest contact between those is Cl–Cl at 3.67 Å.", "Formation energy: −1.358 eV per atom, from α-Ga (space group Cmce) and Cl₂ molecules.", "Magnetism: no moments.", "r²SCAN had relaxed the crystal to 31.04 Å³ per atom.", "Band gap (r²SCAN0): 6.92 eV, indirect, from a point near k = (0.03, 0, −0.25) to Γ. At their nearest, the two edges' k-points lie 0.26 Å⁻¹ apart. The least direct gap is 6.93 eV, at Γ. On this structure r²SCAN's gap is 4.92 eV, and its least direct gap is 4.94 eV. Here k is in the reciprocal axes of the conventional cell."]}, "run_times": {"this_calculation": ["r²SCAN single point, 3 runs (8 atoms): from 4 s (16 k-points) to 7 s (162 k-points) on 4 vCPUs (AMD EPYC), summing to 16 s.", "r²SCAN relaxation (8 atoms, 48 k-points, 7 steps): 8 s on 4 vCPUs (AMD EPYC).", "r²SCAN relaxation (8 atoms, 162 k-points, 2 steps): 11 s on 16 vCPUs (Intel Xeon).", "r²SCAN0 relaxation (8 atoms, 16 k-points, 5 steps): 23 s on 16 vCPUs (Intel Xeon).", "r²SCAN single point with band energies, 2 runs (8 atoms, 48 k-points): 5 s (bands at 24 k-points) and 9 s (bands at 78 k-points) on 4 vCPUs (AMD EPYC).", "r²SCAN0 single point with band energies (8 atoms, 3×3×3 k-mesh, bands at 2 k-points): 9 s on 16 vCPUs (AMD EPYC).", "Together these used 14 vCPU-minutes."]}}